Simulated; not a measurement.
{"formula": "MgTiN2", "space_group": "Pnma", "property": "relaxed structure and formation energy", "method": {"name": "r²SCAN", "program": "dft", "known_error": "On compounds other than oxides and halides in our tests, it missed measured formation enthalpies by 0.06 eV per atom and volumes by 1.6% on average. Its competing phases and elements may have used any of our builds. Put on one zero, their energies agreed within 0.13 meV per atom in nine of ten, but about one magnetic run in fifty ended in another state."}, "notes": ["A learned potential took the relaxation's first steps, and DFT finished it. No distortion of lower symmetry was looked for, except any that an order of spins or orbitals brings, so the crystal may be unstable against one.", "The hull is built from a list of measured and predicted phases of these elements, in the same method. Most of those were relaxed by a learned potential and then loosely by DFT, which in a few left the potential's cell as it was.", "In our tests the cohesive energies of 22 transition metals missed by 0.4 eV per atom on average, and a compound carries its elements' errors in proportion.", "A label such as N1 counts that element's sites, in the structure's order.", "The formation energy is relative to hcp Mg, ω-Ti (lower in r²SCAN than its usual form) and N₂ molecules.", "The relaxed crystal is itself among the listed phases, one from the Materials Project."], "structure": {"cell": {"a": 6.073, "b": 4.258, "c": 7.077}, "sites": [["Mg", "4c", 0.0839, 0.25, 0.1198], ["Ti", "4c", 0.0772, 0.25, 0.6282], ["N", "4c", 0.4031, 0.25, 0.64], ["N", "4c", 0.4294, 0.25, 0.1117]], "relaxed_in": "r²SCAN", "before_relaxation": {"source": "a calculated one from the Materials Project", "space_group": "Pnma", "cell": {"a": 6.124, "b": 4.283, "c": 7.121}, "sites": [["Mg", "4c", 0.084, 0.25, 0.1199], ["Ti", "4c", 0.077, 0.25, 0.6281], ["N", "4c", 0.403, 0.25, 0.64], ["N", "4c", 0.4287, 0.25, 0.1118]]}}, "values": {"formation_energy_eV_per_atom": -1.528, "energy_above_hull_meV_per_atom": 36, "cohesive_energy_eV_per_atom": 5.52, "band_gap_eV": 0.93, "gap_is_direct": true, "least_direct_gap_eV": 0.93, "density_g_per_cm3": 3.64, "volume_Å3_per_atom": 11.44, "magnetic_order": "none", "dimensions_of_bonding": 3, "is_polar": false, "nearest_neighbours_Å": {"Ti–N": 1.92, "Mg–N": 2.1}, "neighbours": {"Mg": "5 N (1 at 2.10, 1 at 2.12 and 3 at 2.14 Å) [MgN₅ trigonal bipyramid]", "Ti": "5 N at 1.92 to 2.13 Å, 8 Mg (4 at 2.94 to 2.96 and 4 at 3.47 to 3.60 Å) and 4 Ti (2 at 2.95 and 2 at 3.49 Å) [TiN₅ trigonal bipyramid]", "N1": "2 Ti at 1.95 and 1.98 Å and 3 Mg at 2.14 Å", "N2": "3 Ti (1 at 1.92 and 2 at 2.13 Å) and 2 Mg at 2.10 and 2.12 Å"}, "shortest_distances_of_other_pairs_Å": {"Mg–Mg": 2.91}, "lowest_mixture_of_other_formulas": [{"formula": "MgTi3N4", "space_group": "Cmmm", "share_of_atoms": 0.545, "formation_energy_eV_per_atom": -1.769, "structure_is_from": "Alexandria"}, {"formula": "Mg4TiN4", "space_group": "P-1", "share_of_atoms": 0.409, "formation_energy_eV_per_atom": -1.174, "structure_is_from": "the Materials Project"}, {"formula": "N2", "space_group": "Pa-3", "share_of_atoms": 0.045, "formation_energy_eV_per_atom": -0.016, "structure_is_from": "the Materials Project"}], "energy_above_that_mixture_meV_per_atom": -83}, "notes_on_the_results": {"notes": ["Through its 5 N, Mg shares edges with 2 Mg and 4 Ti, and corners with 4 Mg (Mg–N–Mg 115 to 171°) and 4 Ti. Through its 5 N, Ti shares edges with 4 Mg and 2 Ti, and corners with 4 Mg and 4 Ti (Ti–N–Ti 125 to 173°).", "The crystal lies 36 meV per atom above another structure of this formula, one from the Materials Project in space group R-3m. That structure has a formation energy of −1.564 eV per atom and 9.8 Å³ per atom, and is listed with 4 atoms in its primitive cell. On its own mesh of k-points, that structure's gap is 0.6 eV in r²SCAN (a full calculation, which looks between those k-points, may find it up to 1 eV narrower, or closed).", "No lower state came from starting with parallel or opposed spins.", "The band gap is direct, at Γ.", "At its size, the gap in r²SCAN is typically 20 to 40% too narrow, by our tests, and can be under half the real one."]}, "run_times": {"relaxation_and_ground_state": ["The learned potential PET-MAD, first guess at the structure, which DFT may not use (16 atoms): 11 s on 4 vCPUs (Intel Xeon).", "r²SCAN single point, 5 runs (16 atoms): from 6 s (60 k-points, light settings) to 13 s (256 k-points) on 4 vCPUs (AMD EPYC), summing to 47 s.", "r²SCAN relaxation (16 atoms, 90 k-points, 6 steps): 7 s on 16 vCPUs (AMD EPYC).", "r²SCAN single point with band energies (16 atoms, 120 k-points, bands at 137 k-points): 7 s on 16 vCPUs (AMD EPYC).", "r²SCAN single point with band energies (16 atoms, 120 k-points, bands at 4 k-points): 7 s on 4 vCPUs (AMD EPYC).", "Together these used 8.1 vCPU-minutes."]}}